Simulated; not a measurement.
{"formula": "Ca3PtAg2", "space_group": "Cmmm", "property": "electric field gradients and quadrupole couplings", "method": {"name": "r²SCAN", "program": "dft", "known_error": "In our tests on 74 crystals, 83 quadrupole couplings of various elements lay typically 10% from the measured ones, and within 25% four times in five, though small ones can be far off."}, "notes": ["Spin–orbit coupling is left out, which can move the gradients at and beside Pt. In our tests it moved some heavy elements' by next to nothing, and Bi's in Bi₂Se₃ by over half."], "caution": "Some of these results are doubtful; see the notes after them.", "structure": {"cell": {"a": 5.064, "b": 15.224, "c": 7.303}, "sites": [["Ca", "4k", 0, 0, 0.2399], ["Ca", "8n", 0, 0.3279, 0.2321], ["Pt", "4i", 0, 0.1597, 0], ["Ag", "2b", 0.5, 0, 0], ["Ag", "2c", 0.5, 0, 0.5], ["Ag", "4j", 0, 0.1657, 0.5]], "relaxed_in": "r²SCAN", "starting_structure": "a calculated one from the Alexandria database"}, "values": {"sites": null}, "ground_state": {"method": "r²SCAN", "program": "dft", "energy_above_hull_meV_per_atom": 30, "magnetic_order": "none"}, "notes_on_the_results": {"notes": ["The gradients are for atoms at rest. Vzz is the tensor's principal value of largest size, in 10²¹ V/m², and η its asymmetry. A site's number counts its element's sites in the structure's order. None is given as a value, since a gradient at Pt didn't settle.", "The gradient at Pt didn't settle, since its Vzz of about +1.25 changes by 1.43 on a coarser mesh of k-points.", "Vzz at other sites: Ca1 +0.80 (with η = 0.93, so of unsure sign), Ca2 +0.47, Ag1 −0.47, Ag2 +1.28, Ag3 −0.70. Vzz at Ag is unsure, since it changes much with the k-points.", "At another element's site that isn't called unsure, a coarser mesh of k-points may change the gradient by up to a quarter, or by 0.04 × 10²¹ V/m² where it is small."]}, "run_times": {"this_property": ["r²SCAN single point with electric field gradients, 2 runs (12 atoms, 800 eV cutoff): 22 s (320 k-points) and 53 s (648 k-points) on 16 vCPUs (AMD EPYC)."]}}